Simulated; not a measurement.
{"formula": "V12Al3Sb", "space_group": "Pmmm", "property": "orbital make-up of the electronic states", "method": {"name": "r²SCAN, with Löwdin's projections of the states", "program": "our DFT code", "known_error": "In our tests on 61 crystals, our DFT code and VASP agreed within 0.05 eV on a centre and 1 point on a share nine times in ten, but another choice of orbitals often changes a share by 10 to 60% of itself, and typically moves a centre by 0.1 eV, or by 0.3 for an early metal's d and 0.7 for a metal's p."}, "notes": ["Our DFT code projects the states on free atoms' orbitals, made orthogonal by Löwdin's method, and our own script averages over energy, so counts and shares are approximate.", "A shell's centre is the mean energy of the middle 80% of its filled states, over all its element's atoms, and its marks are the means around their 10% and 90% points. Its count includes its share of the bonds, so a formally empty shell has one too.", "Energies are from the Fermi level, and states are counted down to −17 eV. A shell may have gaps between its marks, so its centre is a mean and needn't be a level. Weight in a distant band can pull a mark far out, and the centre too.", "Densities of states are of both spins, and are converged to about 5%, except beside narrow peaks and in dips. Those at the Fermi level are averaged over about 0.1 eV, so beside a steep edge they take in its tail.", "The rest of the states lies in shells that aren't named, such as most elements' outer s, or in no orbital, as between the atoms. Most metals' empty p shells aren't projected on, so their neighbours' counts and shares take in part of that weight.", "These states are calculated without spin–orbit coupling, which would split Sb 5p.", "The remaining notes are on the crystal's structure and ground state.", "r²SCAN can give a metal moments that are too large, or that the real one lacks, and can choose the wrong order."], "caution": "The crystal's structure or ground state is in some doubt; see the notes after the results.", "structure": {"cell": {"a": 4.859, "b": 4.823, "c": 9.643}, "sites": [["V", "2i", 0.253, 0, 0], ["V", "2j", 0.2353, 0, 0.5], ["V", "2r", 0, 0.5, 0.1201], ["V", "2r", 0, 0.5, 0.3689], ["V", "4v", 0.5, 0.2441, 0.2438], ["Al", "1f", 0.5, 0.5, 0], ["Al", "2q", 0, 0, 0.2493], ["Sb", "1h", 0.5, 0.5, 0.5]], "relaxed_in": "r²SCAN", "starting_structure": "a calculated one from the Alexandria database"}, "values": {"filled_shells": {"V 3d": {"electrons_per_atom": 4.0, "centre_eV": -1.41, "lower_mark_eV": -3.4, "upper_mark_eV": -0.3}, "Al 3p": {"electrons_per_atom": 2.6, "centre_eV": -2.56, "lower_mark_eV": -4.7, "upper_mark_eV": -0.8}, "Sb 5s": {"electrons_per_atom": 1.4, "centre_eV": -10.97, "lower_mark_eV": -11.3, "upper_mark_eV": -7.6}, "Sb 5p": {"electrons_per_atom": 3.7, "centre_eV": -4.39, "lower_mark_eV": -5.8, "upper_mark_eV": -1.9}}, "states_at_the_fermi_level_per_eV_per_atom": 1.22, "mean_states_per_eV_per_atom_in_ranges_from_the_fermi_level": {"−1.5 to 0 eV": 1.27, "−0.3 to 0 eV": 1.33, "0 to 0.3 eV": 1.13, "0 to 1.5 eV": 0.74}, "shares_at_the_fermi_level_percent": {"V 3d": 86, "Al 3p": 5, "Sb 5p": 1, "the rest": 8}, "states_at_the_fermi_level_per_eV_per_atom_of_its_element": {"V 3d": 1.4, "Al 3p": 0.32, "Sb 5s": 0.017, "Sb 5p": 0.14}}, "ground_state": {"method": "r²SCAN", "program": "our DFT code", "energy_above_hull_meV_per_atom": 84, "magnetic_order": "ferrimagnetic", "kind_of_order_is_decided_in_this_method": false}, "notes_on_the_results": {"notes": ["Within 1.5 eV of the Fermi level the density of states, per eV and atom and averaged over about 0.1 eV, is highest (1.48) at −1.35 eV. It stays above half of that from −2.28 to +0.33 eV, which reaches beyond those 1.5 eV. Within 1.5 eV of the Fermi level it is lowest (0.45) at +0.50 eV.", "The remaining notes are on the crystal's structure and ground state.", "The magnetic order is undecided, since the lowest states are too close to rank with confidence.", "In its magnetic order, a distortion strains the crystal by up to 0.9% and shifts atoms by up to 0.06 Å, which is averaged out in the structure that is given."]}, "run_times": {"this_property": ["Our DFT code, r²SCAN single point with density of states (16 atoms, 224 k-points, 1,372-point k-mesh for the density of states, spin-polarised): 4.6 min on 16 vCPUs (AMD EPYC)."]}}